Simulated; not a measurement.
{"material": "amorphous Al₀.₇Si₀.₃O₀.₃₇N₀.₈₆ on 4H-SiC", "family": "amorphous insulators on GaN and silicon carbide", "design": {"channel": "4H-SiC", "host": "Al", "guest": "Si", "share": 0.3, "nitrogen": 0.7}, "what": "one cell of amorphous Al₀.₇Si₀.₃O₀.₃₇N₀.₈₆", "formula": "Al42N52O21Si18", "method": "Quenched from the melt with the learned potential PET-MAD, which also gave the vibrations, and relaxed with its cell in r²SCAN (our DFT code). The gap with vibrations is from one snapshot, so its difference from the gap at rest is noisy. A gap is at Γ. It passes over one filled level for every 20 anions, and up to as many empty ones that are spread over fewer than ten atoms. Our DFT code is version 0.2.0, and VASP is version 6.6.1, in our patched build r10. PET-MAD gives forces in two ways, as the gradient of its energy and by a quicker direct prediction, which needn't agree with it. This cell was quenched with the gradient, and the glasses in the method's own check against measurements with the direct forces. The optical permittivity is from r²SCAN in VASP.", "check_against_measurements": {"summary": "Barriers for holes were compared with 18 photoemission values from three groups, mostly of simple oxides on GaN. A change of insulator within one group's values was 0.63 eV off, against 1.03 eV for predicting no change, but among the metal oxides alone it was hardly better than predicting no change. Barriers for electrons failed the same check (1.6 eV off, no better than no change), and oxynitrides, the interface's own dipole and the other properties are unchecked.", "properties": {"barrier for holes": {"bar": "missed, with an error in a change of 0.63 eV, where 0.5 was allowed and predicting no change gives 1.03", "least_change_taken_as_resolved": "0.65 eV"}}, "failed": {"barrier for electrons": "an error in a change of 1.63 eV, against a bar of 0.50 and 1.60 for predicting no change"}}, "known_limit": "Against 12 measured cases on GaN and SiC, ten of this method's conduction edges were within about 0.8 eV, as often high as low. MgO's was about 3 eV too low, and that of an oxide of Al and Ti 1.5 eV too high. So a change in the barrier for electrons between insulators was no better than predicting none.", "caveats": ["By our own rule, a cell is partly crystallised if its cations' strongest Bragg peak is over half a perfect crystal's. Glassy ones have 0.15 to 0.4 of it, and some lie between.", "The hybrid's gaps of these glasses can miss those of real films by about 2 eV either way. Silica's is 9.9 eV against a measured 8.9 (Afanas'ev and Stesmans, 2000), and MgO's barriers on GaN are 2.3 eV for holes and 0.1 for electrons, against a measured 1.2 and 2.8 (Supardan and colleagues, 2019)."], "quench_ps": 13.8, "partly_crystallised": false, "density_g_cm3": 3.07, "optical_permittivity_zz": 3.86, "gap_ev": {"r2scan": 3.331, "hse06": 4.137, "dielectric_dependent_pbe0": 4.952, "dielectric_dependent_pbe0_with_vibrations": 4.678}, "cations": {"Al": {"anions_around": 4.19, "median_bond_angstrom": 1.873}, "Si": {"anions_around": 4.056, "median_bond_angstrom": 1.733}}, "largest_force_left_ev_angstrom": 0.05, "structure_from_learned_potential": {"lattice_angstrom": [[11.34, 0.0, 0.0], [0.0, 11.34, 0.0], [0.0, 0.0, 11.34]], "sites_fractional": [["Al", 0.3651, 0.9602, 0.8883], ["Al", 0.8469, 0.0713, 0.7742], ["N", 0.4955, 0.8996, 0.1745], ["N", 0.1454, 0.7185, 0.4122], ["O", 0.2083, 0.2409, 0.6468], ["N", 0.1639, 0.9902, 0.5801], ["Si", 0.8594, 0.4548, 0.4349], ["Si", 0.0827, 0.4928, 0.7801], ["Al", 0.3907, 0.5788, 0.192], ["O", 0.2397, 0.0839, 0.8339], ["O", 0.78, 0.1629, 0.4004], ["Al", 0.6463, 0.2389, 0.0737], ["O", 0.1205, 0.8984, 0.2183], ["Si", 0.332, 0.5673, 0.796], ["O", 0.6524, 0.066, 0.7834], ["N", 0.8183, 0.7953, 0.7637], ["Al", 0.9187, 0.2977, 0.624], ["N", 0.7768, 0.5521, 0.3465], ["Al", 0.5261, 0.3294, 0.2592], ["N", 0.1647, 0.4431, 0.3409], ["N", 0.6207, 0.1853, 0.5958], ["N", 0.7145, 0.7655, 0.19], ["N", 0.6896, 0.3214, 0.2045], ["Al", 0.3179, 0.2588, 0.1478], ["N", 0.9609, 0.729, 0.235], ["O", 0.3887, 0.0946, 0.6051], ["N", 0.9653, 0.5385, 0.4968], ["Si", 0.4554, 0.2192, 0.9485], ["Al", 0.0812, 0.9267, 0.7157], ["N", 0.2902, 0.264, 0.9721], ["O", 0.1076, 0.4944, 0.931], ["Si", 0.8057, 0.5507, 0.9736], ["Al", 0.9941, 0.9813, 0.9353], ["N", 0.1823, 0.1759, 0.4073], ["N", 0.9965, 0.8229, 0.6155], ["Al", 0.1127, 0.5559, 0.4479], ["Si", 0.3839, 0.8077, 0.1282], ["Al", 0.534, 0.5831, 0.3885], ["Al", 0.9096, 0.5591, 0.24], ["N", 0.0094, 0.3737, 0.7333], ["O", 0.0037, 0.0456, 0.7811], ["O", 0.2669, 0.673, 0.859], ["Al", 0.5073, 0.8893, 0.4216], ["Al", 0.0793, 0.2935, 0.347], ["O", 0.4475, 0.0659, 0.3975], ["Al", 0.6417, 0.007, 0.9358], ["Al", 0.5196, 0.5959, 0.9678], ["Al", 0.8242, 0.2548, 0.264], ["N", 0.8965, 0.1675, 0.1471], ["Al", 0.1385, 0.7374, 0.2302], ["N", 0.4824, 0.2416, 0.107], ["Si", 0.9305, 0.3202, 0.8489], ["Si", 0.6007, 0.807, 0.1065], ["Al", 0.6709, 0.4206, 0.8532], ["O", 0.587, 0.3997, 0.7224], ["Al", 0.6791, 0.7522, 0.831], ["N", 0.5934, 0.5427, 0.5305], ["N", 0.6318, 0.8424, 0.9593], ["O", 0.5798, 0.2869, 0.4098], ["Si", 0.2643, 0.3801, 0.6373], ["N", 0.371, 0.2979, 0.3104], ["N", 0.9003, 0.924, 0.1206], ["N", 0.4017, 0.364, 0.5704], ["Al", 0.5919, 0.2282, 0.7539], ["N", 0.7986, 0.7418, 0.525], ["Si", 0.9716, 0.8885, 0.2501], ["Si", 0.8201, 0.0492, 0.0809], ["Al", 0.9569, 0.7385, 0.826], ["Al", 0.3216, 0.1387, 0.3342], ["N", 0.6064, 0.2813, 0.9171], ["N", 0.4761, 0.6919, 0.0816], ["Si", 0.1571, 0.4327, 0.1933], ["Al", 0.3241, 0.9485, 0.5998], ["N", 0.9052, 0.6695, 0.9677], ["O", 0.205, 0.4702, 0.5462], ["N", 0.9886, 0.1802, 0.5394], ["O", 0.435, 0.2301, 0.7935], ["N", 0.4193, 0.5944, 0.6844], ["Si", 0.0277, 0.2041, 0.0878], ["Al", 0.2621, 0.428, 0.9612], ["N", 0.1238, 0.2841, 0.1758], ["N", 0.5309, 0.5011, 0.2434], ["N", 0.106, 0.0763, 0.0307], ["Si", 0.1704, 0.1752, 0.9293], ["Al", 0.9426, 0.6575, 0.5994], ["Al", 0.32, 0.1594, 0.723], ["Si", 0.8448, 0.85, 0.6247], ["N", 0.3606, 0.8845, 0.747], ["N", 0.0721, 0.8509, 0.8679], ["N", 0.8034, 0.5403, 0.1184], ["Si", 0.13, 0.1364, 0.5381], ["Al", 0.7411, 0.7204, 0.3489], ["O", 0.5906, 0.7518, 0.6973], ["O", 0.5917, 0.9335, 0.5383], ["Al", 0.889, 0.0655, 0.4756], ["N", 0.0209, 0.6178, 0.739], ["Al", 0.0728, 0.8616, 0.4786], ["N", 0.4717, 0.0635, 0.9543], ["N", 0.6646, 0.5828, 0.9041], ["Al", 0.3082, 0.7213, 0.4027], ["Si", 0.5043, 0.4763, 0.624], ["N", 0.378, 0.823, 0.5086], ["N", 0.7948, 0.3607, 0.5359], ["N", 0.5838, 0.7398, 0.4009], ["O", 0.0426, 0.5174, 0.1579], ["Al", 0.4801, 0.0591, 0.1255], ["N", 0.8359, 0.0323, 0.9314], ["Al", 0.1957, 0.7801, 0.9418], ["O", 0.1394, 0.7056, 0.0672], ["Al", 0.6927, 0.4847, 0.2166], ["Al", 0.2095, 0.9901, 0.1232], ["N", 0.3183, 0.0897, 0.1811], ["N", 0.2962, 0.8814, 0.0221], ["Al", 0.6574, 0.0302, 0.6273], ["Si", 0.6994, 0.2575, 0.488], ["O", 0.3698, 0.5696, 0.3932], ["N", 0.67, 0.0759, 0.0905], ["N", 0.2379, 0.4492, 0.7717], ["N", 0.0351, 0.2574, 0.9414], ["N", 0.8287, 0.4198, 0.8994], ["O", 0.4065, 0.504, 0.9114], ["O", 0.8455, 0.2302, 0.7606], ["N", 0.8172, 0.0012, 0.6166], ["N", 0.2834, 0.4682, 0.1206], ["Al", 0.8524, 0.7614, 0.1068], ["Al", 0.3146, 0.4154, 0.4117], ["N", 0.9265, 0.365, 0.3274], ["Al", 0.0405, 0.5984, 0.0254], ["Al", 0.4792, 0.1904, 0.5043], ["Al", 0.6446, 0.6973, 0.5559], ["N", 0.9604, 0.9462, 0.3868], ["Al", 0.4347, 0.7629, 0.6666], ["N", 0.3087, 0.7288, 0.2346]]}, "structure_after_r2scan": {"lattice_angstrom": [[11.506, 0.138, -0.2], [0.138, 11.024, -0.112], [-0.2, -0.112, 11.535]], "sites_fractional": [["Al", 0.3558, 0.9586, 0.8895], ["Al", 0.8604, 0.0714, 0.7718], ["N", 0.4983, 0.9042, 0.1671], ["N", 0.1501, 0.7227, 0.4088], ["O", 0.21, 0.2411, 0.6404], ["N", 0.1637, 0.9858, 0.5781], ["Si", 0.8639, 0.4537, 0.4322], ["Si", 0.0851, 0.4916, 0.7793], ["Al", 0.3956, 0.5794, 0.1908], ["O", 0.2376, 0.0876, 0.8339], ["O", 0.7782, 0.1596, 0.4016], ["Al", 0.6422, 0.2386, 0.0759], ["O", 0.1183, 0.9032, 0.2185], ["Si", 0.3313, 0.5645, 0.7967], ["O", 0.6395, 0.0652, 0.7872], ["N", 0.8169, 0.7982, 0.7635], ["Al", 0.9201, 0.2987, 0.6231], ["N", 0.7812, 0.5527, 0.3434], ["Al", 0.527, 0.3269, 0.2644], ["N", 0.1638, 0.4492, 0.3348], ["N", 0.6218, 0.188, 0.5979], ["N", 0.7154, 0.7667, 0.1924], ["N", 0.6875, 0.3162, 0.2103], ["Al", 0.3174, 0.2626, 0.151], ["N", 0.9684, 0.7241, 0.2313], ["O", 0.3889, 0.094, 0.6065], ["N", 0.9719, 0.5347, 0.497], ["Si", 0.4508, 0.2236, 0.9492], ["Al", 0.0864, 0.9188, 0.7127], ["N", 0.2904, 0.2673, 0.974], ["O", 0.1157, 0.4991, 0.9275], ["Si", 0.8024, 0.5493, 0.9761], ["Al", 0.0081, 0.9868, 0.9241], ["N", 0.1827, 0.1761, 0.4077], ["N", 0.995, 0.8209, 0.6118], ["Al", 0.1126, 0.561, 0.444], ["Si", 0.3871, 0.8096, 0.1292], ["Al", 0.5316, 0.5832, 0.3926], ["Al", 0.9087, 0.552, 0.2354], ["N", 0.0107, 0.37, 0.7366], ["O", 0.0147, 0.0462, 0.7745], ["O", 0.2696, 0.6755, 0.8595], ["Al", 0.5052, 0.8931, 0.4338], ["Al", 0.0832, 0.2944, 0.3385], ["O", 0.4468, 0.0599, 0.4037], ["Al", 0.6228, 0.0062, 0.9349], ["Al", 0.5182, 0.6033, 0.9598], ["Al", 0.8261, 0.2498, 0.2634], ["N", 0.9011, 0.1706, 0.142], ["Al", 0.1422, 0.7387, 0.2297], ["N", 0.48, 0.2401, 0.1098], ["Si", 0.9306, 0.3215, 0.8463], ["Si", 0.6027, 0.8086, 0.1059], ["Al", 0.6692, 0.4182, 0.8557], ["O", 0.5867, 0.3974, 0.7245], ["Al", 0.6814, 0.752, 0.8299], ["N", 0.5873, 0.5479, 0.536], ["N", 0.6286, 0.8379, 0.959], ["O", 0.578, 0.2839, 0.4123], ["Si", 0.2677, 0.3805, 0.6311], ["N", 0.3722, 0.2974, 0.3127], ["N", 0.8958, 0.9231, 0.1251], ["N", 0.4042, 0.3613, 0.5706], ["Al", 0.5829, 0.2269, 0.7566], ["N", 0.7956, 0.7396, 0.5279], ["Si", 0.9714, 0.8894, 0.2496], ["Si", 0.827, 0.0499, 0.0681], ["Al", 0.9511, 0.7375, 0.832], ["Al", 0.3212, 0.1378, 0.3358], ["N", 0.5963, 0.2873, 0.9229], ["N", 0.4764, 0.6885, 0.0828], ["Si", 0.1567, 0.4343, 0.1904], ["Al", 0.3221, 0.9468, 0.6003], ["N", 0.901, 0.6685, 0.9712], ["O", 0.2106, 0.4714, 0.5378], ["N", 0.9899, 0.1774, 0.5403], ["O", 0.4288, 0.2321, 0.7955], ["N", 0.4211, 0.5921, 0.6943], ["Si", 0.028, 0.2061, 0.0847], ["Al", 0.2648, 0.4348, 0.9668], ["N", 0.1282, 0.2817, 0.1742], ["N", 0.532, 0.5011, 0.2488], ["N", 0.1112, 0.077, 0.0271], ["Si", 0.1708, 0.1799, 0.9307], ["Al", 0.9412, 0.6534, 0.6004], ["Al", 0.3174, 0.1559, 0.7237], ["Si", 0.8444, 0.8492, 0.6269], ["N", 0.3557, 0.8856, 0.7473], ["N", 0.074, 0.8451, 0.8655], ["N", 0.797, 0.5345, 0.1174], ["Si", 0.1296, 0.1359, 0.5342], ["Al", 0.7342, 0.7209, 0.3505], ["O", 0.5894, 0.7518, 0.7002], ["O", 0.5978, 0.9249, 0.5492], ["Al", 0.8886, 0.0639, 0.4778], ["N", 0.0136, 0.6165, 0.7418], ["Al", 0.0708, 0.8604, 0.4787], ["N", 0.4629, 0.0633, 0.9549], ["N", 0.6627, 0.5841, 0.9032], ["Al", 0.3105, 0.7238, 0.4025], ["Si", 0.5051, 0.4772, 0.6259], ["N", 0.3825, 0.8203, 0.5141], ["N", 0.7971, 0.3632, 0.5312], ["N", 0.5816, 0.7428, 0.3988], ["O", 0.0363, 0.5073, 0.1467], ["Al", 0.4672, 0.0616, 0.1226], ["N", 0.8564, 0.0358, 0.9252], ["Al", 0.1941, 0.7751, 0.9472], ["O", 0.1418, 0.7021, 0.0692], ["Al", 0.691, 0.4845, 0.2178], ["Al", 0.2077, 0.9888, 0.1256], ["N", 0.3165, 0.0893, 0.1836], ["N", 0.2944, 0.8809, 0.0234], ["Al", 0.6599, 0.0306, 0.6347], ["Si", 0.6987, 0.2571, 0.4896], ["O", 0.3718, 0.5703, 0.3954], ["N", 0.68, 0.0768, 0.0734], ["N", 0.2368, 0.4503, 0.7627], ["N", 0.0352, 0.2616, 0.9419], ["N", 0.8265, 0.418, 0.8973], ["O", 0.4038, 0.5017, 0.9142], ["O", 0.8476, 0.2314, 0.7551], ["N", 0.8181, 0.0048, 0.6193], ["N", 0.2825, 0.4685, 0.125], ["Al", 0.8503, 0.7608, 0.1113], ["Al", 0.3131, 0.4191, 0.4098], ["N", 0.9299, 0.3627, 0.3245], ["Al", 0.0394, 0.5978, 0.0248], ["Al", 0.4781, 0.1941, 0.5093], ["Al", 0.6413, 0.7081, 0.5563], ["N", 0.9607, 0.9462, 0.386], ["Al", 0.4352, 0.7607, 0.6715], ["N", 0.3139, 0.735, 0.2357]]}, "run_times": ["r²SCAN and HSE06 on the channel's crystal in our DFT code (8 atoms): 8 s on 16 vCPUs (Intel Xeon).", "melt and quench of the insulator on the channel with PET-MAD, 10 runs (310 atoms): 825 to 1,618 s each on 16 vCPUs (AMD EPYC, Intel Xeon).", "r²SCAN relaxation of the stack in our DFT code, 10 runs (406 atoms): 157 to 269 s each on 16 vCPUs (AMD EPYC, Intel Xeon).", "melt, quench and vibrations of the glass with PET-MAD, on its energy's gradient, 6 runs (133 atoms): 2,555 to 2,663 s each on 4 vCPUs (Intel Xeon).", "r²SCAN relaxation of the glass in our DFT code, 6 runs (133 atoms): 135 to 362 s each on 16 vCPUs (AMD EPYC, Intel Xeon).", "levels of the glass in our DFT code, once with HSE06 and twice with dielectric-dependent PBE0, 6 runs (133 atoms): 129 to 363 s each on 16 vCPUs (AMD EPYC, Intel Xeon)."]}